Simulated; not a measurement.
{"formula": "Ti4CN3", "space_group": "Pm-3m", "property": "surface energy and work function", "of": {"face": "(1 0 0)", "terminations": ["Ti2CN, with Ti2N2 at 2.13 Å beneath it as cut", "Ti2N2, with Ti2CN at 2.13 Å beneath it as cut"]}, "method": {"name": "r²SCAN on a slab", "program": "dft", "known_error": "In our r²SCAN tests, work functions were 0.2 eV too low on average and up to 0.7 (37 faces of 16 crystals), and five elements' mean surface energies within 21% of measurement; compounds' are untested."}, "notes": ["The surface stress is rough: in our test on one face of a metal, it went from 0.8 to 1.9 N/m with the mesh and the thickness.", "The cut breaks 44.2 Ti–Ti (3.01 Å), 16.6 Ti–N (2.13 Å) and 5.5 Ti–C (2.13 Å) bonds per nm², for the two new faces together.", "The slab's two sides differ, so its energy and stress are their means, and any pair of numbers is in the order of the terminations.", "The slab is bare and stoichiometric. A learned potential (PET-OMat) chose its cut and starting positions, from which r²SCAN relaxed it, with its middle held. A reconstruction may have been missed, and no other thickness was tried."], "values": {"mean_surface_energy_J_per_m2": 1.52, "work_function_eV": [3.39, 2.81], "mean_tensile_surface_stress_averaged_over_directions_N_per_m": 4.0, "outer_atoms_move_out_from_slab_middle_A": [{"Ti": -0.1, "C": 0.08, "N": -0.02}, {"Ti": -0.12, "N": 0.04}]}, "structure": {"cell": {"a": 4.254}, "sites": [["Ti", "1a", 0, 0, 0], ["Ti", "3c", 0, 0.5, 0.5], ["C", "1b", 0.5, 0.5, 0.5], ["N", "3d", 0.5, 0, 0]], "relaxed_in": "r²SCAN", "starting_structure": "an ordered model of a disordered alloy, made by putting other elements into a structure from the Materials Project or the Crystallography Open Database and relaxing it with the learned potential PET-OMat", "slab": {"atoms": 24, "thickness_A": 12.8, "surface_cell": {"a": 4.25, "b": 4.25, "gamma": 90.0}}}, "ground_state": {"method": "r²SCAN", "program": "dft", "energy_above_hull_meV_per_atom": 5, "magnetic_order": "none"}, "run_times": {"this_property": ["The learned potential PET-OMat, first guess at the structure, which DFT may not use (8 atoms): 9 s on 4 vCPUs (Intel Xeon).", "The learned potential PET-OMat, screening and relaxations of candidate slabs, 3 runs (at most 112 atoms): from 42 s (1 face) to 58 s (7 faces) on 16 vCPUs, summing to 2.4 min.", "r²SCAN relaxation in a fixed cell, 3 runs (cell with vacuum): from 14 s (24 atoms, 81 k-points, 5 steps) to 74 s (48 atoms, 36 k-points, 6 steps) on 16 vCPUs (AMD EPYC), summing to 2.0 min.", "r²SCAN single point, 3 runs (cell with vacuum): from 11 s (24 atoms, 169 k-points) to 54 s (48 atoms, 78 k-points) on 16 vCPUs (AMD EPYC), summing to 1.8 min.", "r²SCAN single point, 3 runs (8 atoms): from 14 s (2,704 k-points) to 36 s (2,730 k-points) on 4 vCPUs (AMD EPYC), summing to 86 s.", "Together these used 1.8 vCPU-hours.", "These runs were for 3 cuts of its faces together."]}}